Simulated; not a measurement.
{"formula": "EuDy2S4", "space_group": "Pnma", "property": "relaxed structure and formation energy", "method": {"name": "r²SCAN", "program": "our DFT code", "known_error": "On compounds of trivalent lanthanides with 4f in the core in our tests, it missed measured volumes by 1.5% and five formation enthalpies by 0.1 eV per atom on average. Its competing phases and elements may have used one too. Put on one zero, their energies agreed within 0.13 meV per atom in nine of ten, but about one magnetic run in fifty ended in another state."}, "notes": ["A learned potential took the relaxation's first steps, and DFT finished it. No distortion of lower symmetry was looked for, except any that an order of spins or orbitals brings, so the crystal may be unstable against one.", "The hull is built from a list of measured and predicted phases of these elements, in the same method. Most of those were relaxed by a learned potential and then loosely by DFT, which in a few left the potential's cell as it was.", "A label such as Dy1 counts that element's sites, in the structure's order.", "Dy is calculated as trivalent, with its 4f electrons held in the core, so their moment and levels are left out. Its PAW file is pslibrary's, regenerated with an added f projector that was set by agreement with VASP.", "r²SCAN can choose the wrong magnetic order, or give one to a crystal that really has none."], "caution": "Some of these results are doubtful; see the notes after them.", "values": {"formation_energy_eV_per_atom": -2.45, "energy_above_hull_meV_per_atom": 0, "band_gap_eV": 0.18, "gap_is_direct": true, "least_direct_gap_eV": 0.18, "density_g_per_cm3": 5.99, "volume_Å3_per_atom": 23.98, "magnetic_order_without_the_4f_moments_of_Dy": "antiferromagnetic", "kind_of_order_is_decided_in_this_method": false, "net_moment_without_the_4f_moments_of_Dy_μB_per_formula_unit": 0.0, "dimensions_of_bonding": 3, "is_polar": false, "nearest_neighbours_Å": {"Dy–S": 2.67, "Eu–S": 3.04}, "neighbours": {"Eu": "8 S at 3.04 to 3.29 Å", "Dy1 and Dy2": "6 S at 2.67 to 2.77 Å [DyS₆ octahedron, angles 83 to 108°]", "S1, S2 and S3": "3 Dy at 2.72 to 2.77 Å and 2 Eu at 3.04 to 3.06 Å", "S4": "3 Dy (2 at 2.67 and 1 at 2.70 Å) and 2 Eu at 3.24 and 3.29 Å"}, "shortest_distances_of_other_pairs_Å": {"Eu–Dy": 3.85, "Eu–Eu": 3.96, "Dy–Dy": 3.96}, "lowest_mixture_of_other_formulas": [{"formula": "Dy2S3", "space_group": "Ia-3", "share_of_atoms": 0.714, "formation_energy_eV_per_atom": -2.412, "structure_is_by_analogy": true}, {"formula": "EuS", "space_group": "Fm-3m", "share_of_atoms": 0.286, "formation_energy_eV_per_atom": -2.456, "structure_is_from": "the Materials Project"}], "energy_above_that_mixture_meV_per_atom": -26}, "structure": {"cell": {"a": 11.885, "b": 3.965, "c": 14.248}, "sites": [["Eu", "4c", 0.2432, 0.25, 0.1617], ["Dy", "4c", 0.0693, 0.25, 0.3896], ["Dy", "4c", 0.0813, 0.25, 0.8994], ["S", "4c", 0.0869, 0.25, 0.5797], ["S", "4c", 0.2919, 0.25, 0.8212], ["S", "4c", 0.3673, 0.25, 0.5281], ["S", "4c", 0.478, 0.25, 0.2843]], "relaxed_in": "r²SCAN", "before_relaxation": {"source": "a calculated one from the Materials Project", "space_group": "Pnma", "cell": {"a": 11.877, "b": 3.967, "c": 14.254}, "sites": [["Eu", "4c", 0.244, 0.25, 0.1611], ["Dy", "4c", 0.0705, 0.25, 0.3899], ["Dy", "4c", 0.0803, 0.25, 0.8989], ["S", "4c", 0.0857, 0.25, 0.58], ["S", "4c", 0.291, 0.25, 0.8212], ["S", "4c", 0.3668, 0.25, 0.5272], ["S", "4c", 0.4794, 0.25, 0.2842]]}}, "notes_on_the_results": {"notes": ["Through its 8 S, Eu shares faces with 2 Eu and 2 Dy, edges with 5 Dy, and corners with 2 Eu and 8 Dy. Through its 6 S, Dy1 shares faces with 2 Eu, edges with 4 Dy, and corners with 6 Eu and 4 Dy (Dy–S–Dy 114 to 132°). Through its 6 S, Dy2 shares edges with 5 Eu and 4 Dy, and corners with 2 Eu and 4 Dy (Dy–S–Dy 114 to 132°).", "The formation energy is relative to distorted bcc Eu (antiferromagnetic in r²SCAN), hcp Dy (taken without spin, though weak 5d moments would lower that metal by about 20 meV per atom in r²SCAN with 4f frozen) and orthorhombic S₈.", "Learned potentials relaxed some other structures of this formula and put them higher, and DFT didn't calculate them, so one may still be lower. The nearest is in space group I-42d, and is estimated to lie about 50 meV per atom higher.", "The relaxed crystal is itself among the listed phases, one from the Materials Project, and the Materials Project or the COD lists a sample in its space group.", "Holding 4f in the core leaves false steps in formation energy from one lanthanide to the next. The energy above the hull mostly cancels these steps. r²SCAN can make the volume of a compound of divalent Eu 5% too small. A frozen 4f shell overstates the lanthanides' contraction. In our r²SCAN tests against measured cells, insulators' volumes were typically 2% too large with Pr or Nd and 1 to 2% too small with Dy to Tm, against 0.5% too large with Y, La or Lu.", "The magnetic order is undecided, since the lowest states are too close to rank with confidence.", "The band gap is direct, at Γ. r²SCAN puts europium's filled 4f states too high, so the real gap may be much wider than r²SCAN's."]}, "run_times": {"relaxation_and_ground_state": ["The learned potential PET-OMat, first guess at the structure, which DFT may not use (28 atoms): 10 s on 4 vCPUs (AMD EPYC).", "Our DFT code, r²SCAN single point (28 atoms, 20 k-points, spin-polarised): 54 s on 4 vCPUs (AMD EPYC).", "Our DFT code, r²SCAN single point, 16 runs (spin-polarised): from 21 s (28 atoms, 32 k-points, light settings) to 60 s (28 atoms, 56 k-points) on 16 vCPUs (AMD EPYC), summing to 10 min.", "Our DFT code, r²SCAN relaxation (28 atoms, 32 k-points, spin-polarised, 6 steps): 65 s on 16 vCPUs (AMD EPYC).", "Our DFT code, r²SCAN single point with band energies, 2 runs (28 atoms, 56 k-points, spin-polarised): 55 s (bands at 4 k-points) and 2.2 min (bands at 74 k-points) on 16 vCPUs (AMD EPYC).", "Together these used 3.9 vCPU-hours."]}}